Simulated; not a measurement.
{"formula": "Fe2GaSi", "space_group": "Pm-3m", "property": "magnetic ground state among collinear orders", "method": {"name": "r²SCAN", "program": "dft", "known_error": "On metals of V to Ni other than oxides and halides in our tests, it told rightly whether a magnet has a net moment or is an antiferromagnet in 82 of 96, made strong magnets' net moments 14% too large on average, and gave moments to 13 of 22 that have no magnetic order. Its competing phases and elements may have used any of our builds. Put on one zero, their energies agreed within 0.13 meV per atom in nine of ten, but about one magnetic run in fifty ended in another state."}, "notes": ["The moments are spins alone, and a site's is that within a sphere whose radius is about 0.4 of its atom's shortest bond.", "Moments that are too large can reverse the polarisation's sign, as they do in iron.", "r²SCAN puts the magnetic metals Cr, Fe and Co too low in energy beside many of their compounds, so one that has been made can seem unstable, most of all where that element is among its competing phases.", "In our tests r²SCAN made most magnetic metals' net moments too large, a few by over half. A weak moment can be several times too large, and even a large one may not be real."], "caution": "Some of these results are doubtful; see the notes after them.", "values": {"magnetic_order": "ferromagnetic", "kind_of_order_is_decided_in_this_method": false, "net_moment_μB_per_formula_unit": 0.27, "magnetisation_T": 0.073, "site_moments_μB": {"Fe": 0.15}, "spin_polarisation_at_fermi_level_percent": -56, "list_of_orders": [{"order": "parallel spins", "energy_meV_per_magnetic_atom": 0}, {"order": "parallel spins (0.2 μB on only half of the Fe)", "energy_meV_per_magnetic_atom": 0.0}, {"order": "parallel spins (0.3 μB on only half of the Fe)", "energy_meV_per_magnetic_atom": 0.0}, {"order": "spins opposed in 1/3 of the Fe–Fe pairs at 2.70 Å (0.3 μB on Fe)", "energy_meV_per_magnetic_atom": 1.4}]}, "structure": {"cell": {"a": 5.581}, "sites": [["Fe", "8g", 0.258, 0.258, 0.258], ["Ga", "1a", 0, 0, 0], ["Ga", "3d", 0.5, 0, 0], ["Si", "1b", 0.5, 0.5, 0.5], ["Si", "3c", 0, 0.5, 0.5]], "relaxed_in": "r²SCAN", "starting_structure": "a calculated one from the Open Quantum Materials Database"}, "ground_state": {"method": "r²SCAN", "program": "dft", "energy_above_hull_meV_per_atom": 150}, "notes_on_the_results": {"notes": ["By their coarse meshes of k-points, the list's energies can be several meV off.", "The polarisation is averaged over about 0.1 eV, and is negative since it favours the minority spin.", "The magnetic order is undecided, since the lowest states are too close to rank with confidence. The values are for one of them. DFT often gives a metal weak moments that the real one lacks, so this one's may not be real.", "No state is clearly lower than this one, of those found from 36 collinear starts. The list's distances and energies, per Fe, are from rougher runs with fewer k-points, on the structure relaxed from parallel spins. With the two compared states relaxed and with the full k-points, the best other state (spins opposed in all of the pairs at 2.70 Å) lies 0.6 meV per Fe higher. The list leaves out the state without moments, which lies at +2.4. One rougher run, whose opposed spins are slight within the atomic spheres, ended 2.2 meV per Fe above parallel spins, and isn't counted among the other states."]}}